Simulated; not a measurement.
{"material": "Ti₃Pt on diamond(001)", "family": "contacts to diamond", "design": {"semiconductor": "diamond", "face": "(001)", "contact": "Ti3Pt", "termination": null}, "name": "Ti₃Pt on diamond(001)", "semiconductor": "diamond", "semiconductor_face": "(001)", "contact": "Ti3Pt", "contact_structure": "relaxed from COD 1523943", "contact_space_group": "Pm-3n", "spin": "none, so any magnetic order is left out", "terminating_element": null, "segregated_element": null, "method": "Periodic cells of alternating semiconductor and contact, each with two interfaces and its own orientation of the contact, which takes the strain. The learned potential PET-MAD chose each cell's endings and arrangement. Our DFT code then relaxed all but the semiconductor's middle in r²SCAN (PAW, 480 eV). A barrier joins r²SCAN's Fermi level to the bulk's HSE06 band edges through the electrostatic potential in that middle, with spin–orbit coupling in the valence edge. It and the interface energy are means of the cell's two interfaces. The interface energy is against the bulk semiconductor and the strained contact, whose strain energy is the learned potential's, at the chemical potentials given, which are in the middle of any range that is left free, and against the pure element for any added atoms. That with no reservoir has each cell at the potentials that favour it least, of those that the two crystals allow. A relaxation has settled once its forces are under 0.12 eV/Å and the next step promises under 0.03 eV, or once they are under 0.35 eV/Å and two steps have gained under 0.03 eV.", "check_against_measurements": {"summary": "This method failed its comparison with measurements on such contacts. Against published hole barriers of 38 contacts on bare or terminated diamond, it was 0.62 eV off (root mean square), and 0.31 eV too high on average. The difference between two contacts or terminations was 0.66 eV off, which ties with the 0.67 eV of predicting none. Compounds and interface energies are unchecked. That comparison came before terminated faces were made to keep their order, and a rerun of most of those cases was no better. The calculated gap is 5.30 eV, against a measured 5.47 (as quoted by Baumann and Nemanich, Journal of Applied Physics 83, 2072, 1998). So these values are this method's, and aren't known to be a real contact's.", "properties": {}}, "notes": ["with one cell, the barrier is that of the arrangement found, and another search could give a different one", "every interface is clean and at 0 K; the search lets the outer 3 to 4 Å of each crystal mix, which for a reactive metal can take up most or all of the contact, as that may be only 11 Å thick", "the search is short and can miss the lowest arrangement, and the barriers have no image lowering or band bending", "the k-mesh is shifted to leave out the zone's centre, so states at a band's very edge aren't sampled; a negative barrier means that the Fermi level lies in the band, and its size is rough", "VASP supplied the band edges' small steps from the k-mesh to the true extrema, and the spin–orbit shift"], "electron_barrier_eV": 3.34, "hole_barrier_eV": 1.96, "hse06_band_gap_eV": 5.3, "interface_energy_J_per_m2": 3.15, "interface_energy_with_no_reservoir_J_per_m2": 3.3, "values_are": "means over the cells", "cells_without_a_result": 0, "barrier_standard_error_eV": 0.14, "barrier_standard_error_is": "from the 0.14 eV by which such a contact's cells usually scatter", "chemical_potentials_against_the_elements_eV": {"C": 0.0, "Ti": -0.47, "Pt": -1.4}, "cells": [{"contact_face": "(100)", "contact_strains_percent": [0.3, 0.3], "area_angstrom2": 25.4, "formula": "C80Pt7Ti20", "electron_barrier_eV": 3.34, "hole_barrier_eV": 1.96, "interface_energy_J_per_m2": 3.15, "k_mesh": [6, 6, 1], "largest_force_eV_per_angstrom": 0.274, "relaxation_settled": true, "thickest_mixed_layer_angstrom": 0.0, "contact_atoms": 27, "contact_atoms_over_3.6_angstrom_from_the_semiconductors": 19, "structure_from_the_learned_potential": {"lattice_angstrom": [[5.035, 0.0, 0.0], [0.0, 5.035, 0.0], [-2.521, -1.274, 34.549]], "species": ["Ti", "Ti", "Pt", "Ti", "Pt", "Ti", "Ti", "C", "C", "C", "C", "C", "C", "C", "C", "C", "C", "C", "C", "C", "C", "C", "C", "C", "C", "C", "C", "C", "C", "C", "C", "C", "C", "C", "C", "C", "C", "C", "C", "C", "C", "C", "C", "C", "C", "C", "C", "C", "C", "C", "C", "C", "C", "C", "C", "C", "C", "C", "C", "C", "C", "C", "C", "C", "C", "C", "C", "C", "C", "C", "C", "C", "C", "C", "C", "C", "C", "C", "C", "C", "C", "C", "C", "C", "C", "C", "C", "Ti", "Ti", "Pt", "Ti", "Pt", "Ti", "Ti", "Ti", "Ti", "Pt", "Ti", "Ti", "Ti", "Pt", "Ti", "Ti", "Ti", "Pt", "Ti", "Ti"], "cartesian_positions_angstrom": [[1.262, 0.042, -11.858], [1.265, 2.486, -11.86], [3.784, 1.261, -11.766], [3.779, 3.777, -10.043], [1.263, 3.779, -9.622], [0.011, 1.26, -9.274], [2.511, 1.262, -9.273], [3.78, 4.899, -8.032], [3.78, 2.654, -8.029], [1.258, 2.537, -7.967], [1.263, 5.021, -7.962], [5.028, 5.016, -7.145], [2.528, 2.528, -7.145], [5.026, 2.523, -7.144], [2.535, 5.023, -7.148], [5.02, 1.253, -6.224], [2.535, 1.252, -6.226], [2.519, 3.778, -6.218], [5.039, 3.769, -6.214], [1.261, 1.256, -5.35], [3.778, 3.78, -5.335], [1.261, 3.772, -5.34], [3.777, 1.259, -5.335], [1.265, 2.511, -4.45], [3.782, 0.002, -4.438], [1.255, 5.034, -4.45], [3.77, 2.521, -4.444], [2.518, 2.518, -3.561], [2.518, 0.0, -3.561], [0.0, 2.518, -3.561], [0.0, 0.0, -3.561], [2.518, 3.777, -2.67], [2.518, 1.259, -2.67], [0.0, 3.777, -2.67], [0.0, 1.259, -2.67], [3.777, 1.259, -1.78], [3.777, 3.777, -1.78], [1.259, 1.259, -1.78], [1.259, 3.777, -1.78], [3.777, 2.518, -0.89], [3.777, 5.036, -0.89], [1.259, 2.518, -0.89], [1.259, 5.036, -0.89], [0.0, 0.0, 0.0], [0.0, 2.518, 0.0], [2.518, 0.0, 0.0], [2.518, 2.518, 0.0], [0.0, 1.259, 0.89], [0.0, 3.777, 0.89], [2.518, 1.259, 0.89], [2.518, 3.777, 0.89], [1.259, 3.777, 1.78], [1.259, 1.259, 1.78], [3.777, 3.777, 1.78], [3.777, 1.259, 1.78], [1.259, 0.0, 2.67], [1.259, 2.518, 2.67], [3.777, 0.0, 2.67], [3.777, 2.518, 2.67], [2.518, 2.518, 3.561], [2.518, 0.0, 3.561], [5.036, 2.518, 3.561], [5.036, 0.0, 3.561], [5.033, 3.779, 4.45], [2.518, 3.776, 4.452], [5.031, 1.258, 4.447], [2.515, 1.257, 4.45], [1.255, 1.261, 5.337], [3.777, 3.774, 5.34], [1.258, 3.777, 5.338], [3.773, 1.259, 5.339], [3.767, 2.518, 6.224], [1.254, 2.518, 6.228], [1.252, 5.037, 6.224], [3.776, 5.034, 6.237], [5.028, 2.524, 7.101], [2.512, 2.519, 7.1], [0.012, 5.039, 7.118], [2.501, 5.039, 7.118], [0.009, 3.77, 8.035], [0.006, 1.273, 8.036], [2.502, 1.277, 8.032], [2.504, 3.766, 8.028], [3.771, 1.275, 8.851], [3.773, 3.768, 8.847], [1.257, 3.642, 8.915], [1.258, 1.397, 8.916], [5.025, 5.038, 10.167], [2.525, 5.037, 10.169], [3.775, 2.52, 10.514], [1.255, 2.518, 10.93], [1.258, 5.036, 12.662], [3.774, 1.226, 12.751], [3.773, 3.816, 12.752], [1.257, 2.514, 13.884], [2.51, 5.03, 15.227], [3.778, 2.513, 15.207], [0.01, 5.031, 15.227], [1.26, 2.513, 16.461], [3.778, 1.256, 17.722], [1.261, 5.028, 17.722], [3.776, 3.77, 17.721], [1.259, 2.506, 18.987], [2.513, 5.024, 20.215], [3.78, 2.507, 20.235], [0.012, 5.024, 20.216], [1.264, 2.506, 21.558]]}, "structure_relaxed_in_r2scan": {"lattice_angstrom": [[5.035, 0.0, 0.0], [0.0, 5.035, 0.0], [-2.516, -1.258, 34.549]], "species": ["Ti", "Ti", "Pt", "Ti", "Pt", "Ti", "Ti", "C", "C", "C", "C", "C", "C", "C", "C", "C", "C", "C", "C", "C", "C", "C", "C", "C", "C", "C", "C", "C", "C", "C", "C", "C", "C", "C", "C", "C", "C", "C", "C", "C", "C", "C", "C", "C", "C", "C", "C", "C", "C", "C", "C", "C", "C", "C", "C", "C", "C", "C", "C", "C", "C", "C", "C", "C", "C", "C", "C", "C", "C", "C", "C", "C", "C", "C", "C", "C", "C", "C", "C", "C", "C", "C", "C", "C", "C", "C", "C", "Ti", "Ti", "Pt", "Ti", "Pt", "Ti", "Ti", "Ti", "Ti", "Pt", "Ti", "Ti", "Ti", "Pt", "Ti", "Ti", "Ti", "Pt", "Ti", "Ti"], "cartesian_positions_angstrom": [[1.259, 0.043, -11.912], [1.26, 2.469, -11.912], [3.777, 1.256, -11.759], [3.777, 3.776, -9.992], [1.259, 3.775, -9.633], [0.025, 1.258, -9.272], [2.494, 1.257, -9.271], [3.779, 4.915, -8.03], [3.776, 2.634, -8.031], [1.257, 2.517, -7.986], [1.261, 5.034, -7.985], [5.031, 5.027, -7.145], [2.523, 2.526, -7.148], [5.027, 2.528, -7.144], [2.528, 5.029, -7.146], [5.022, 1.259, -6.23], [2.531, 1.26, -6.231], [2.515, 3.776, -6.224], [5.035, 3.778, -6.22], [1.259, 1.26, -5.35], [3.773, 3.772, -5.343], [1.259, 3.776, -5.345], [3.775, 1.257, -5.341], [1.255, 2.517, -4.448], [3.777, -0.002, -4.45], [1.26, 5.037, -4.451], [3.778, 2.514, -4.448], [2.518, 2.518, -3.561], [2.518, 0.0, -3.561], [0.0, 2.518, -3.561], [0.0, 0.0, -3.561], [2.518, 3.777, -2.67], [2.518, 1.259, -2.67], [0.0, 3.777, -2.67], [0.0, 1.259, -2.67], [3.777, 1.259, -1.78], [3.777, 3.777, -1.78], [1.259, 1.259, -1.78], [1.259, 3.777, -1.78], [3.777, 2.518, -0.89], [3.777, 5.036, -0.89], [1.259, 2.518, -0.89], [1.259, 5.036, -0.89], [0.0, 0.0, 0.0], [0.0, 2.518, 0.0], [2.518, 0.0, 0.0], [2.518, 2.518, 0.0], [0.0, 1.259, 0.89], [0.0, 3.777, 0.89], [2.518, 1.259, 0.89], [2.518, 3.777, 0.89], [1.259, 3.777, 1.78], [1.259, 1.259, 1.78], [3.777, 3.777, 1.78], [3.777, 1.259, 1.78], [1.259, 0.0, 2.67], [1.259, 2.518, 2.67], [3.777, 0.0, 2.67], [3.777, 2.518, 2.67], [2.518, 2.518, 3.561], [2.518, 0.0, 3.561], [5.036, 2.518, 3.561], [5.036, 0.0, 3.561], [5.032, 3.777, 4.449], [2.52, 3.778, 4.449], [5.029, 1.26, 4.454], [2.52, 1.258, 4.452], [1.259, 1.259, 5.332], [3.777, 3.778, 5.344], [1.258, 3.778, 5.333], [3.774, 1.26, 5.347], [3.771, 2.52, 6.241], [1.256, 2.517, 6.228], [1.252, 5.037, 6.224], [3.772, 5.036, 6.243], [5.033, 2.518, 7.114], [2.511, 2.515, 7.115], [0.011, 5.032, 7.12], [2.496, 5.037, 7.12], [0.006, 3.769, 8.037], [0.006, 1.262, 8.034], [2.512, 1.266, 8.04], [2.51, 3.768, 8.036], [3.778, 1.259, 8.877], [3.776, 3.775, 8.876], [1.258, 3.658, 8.92], [1.256, 1.374, 8.92], [5.011, 5.034, 10.163], [2.542, 5.034, 10.162], [3.777, 2.517, 10.524], [1.259, 2.517, 10.879], [1.257, 5.034, 12.649], [3.774, 1.211, 12.802], [3.774, 3.822, 12.803], [1.257, 2.517, 13.835], [2.508, 5.035, 15.24], [3.777, 2.517, 15.207], [0.01, 5.034, 15.238], [1.26, 2.517, 16.432], [3.778, 1.263, 17.719], [1.26, 5.034, 17.719], [3.778, 3.769, 17.719], [1.26, 2.516, 19.004], [2.509, 5.034, 20.2], [3.778, 2.516, 20.231], [0.011, 5.034, 20.199], [1.261, 2.516, 21.602]]}}], "notes_on_the_results": {"notes": ["the search could add or remove atoms at the chemical potentials given, as if from a reservoir, and the interface energy includes what that gained; had the two crystals been their only source, with pure elements left over, the same cells would give 3.30 J/m², or less if those elements reacted in turn"]}, "run_times": ["structure search with the learned potential PET-MAD (107 atoms): 624 s on 16 vCPUs (AMD EPYC).", "r²SCAN relaxation in our DFT code (107 atoms): 317 s on 16 vCPUs (AMD EPYC).", "r²SCAN single point in our DFT code (107 atoms): 382 s on 16 vCPUs (Intel Xeon)."]}